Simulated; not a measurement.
{"formula": "Sr2Bi2O2Te3", "space_group": "C2/m", "property": "Seebeck coefficient against doping and temperature", "of": {"carriers": "holes"}, "method": {"name": "Boltzmann equation at a constant relaxation time, on HSE06's bands with spin–orbit coupling, as our own script fitted them to its levels and r²SCAN's", "program": "The DFT code and BoltzTraP2 26.3.1", "known_error": "In our tests on 16 doped crystals with gaps under 1 eV in r²SCAN, it missed 66 measured coefficients by 20 μV/K in the median, and nine in ten by under 70. Our checks add no k-points between the lines that a note describes, so a value can occasionally be off by several times what they show, above all where many bands cross near an edge, as in a supercell."}, "notes": ["Each mass is that of one parabolic band with as many holes and the same conductivity or Seebeck coefficient. Those are of the holes alone, and count the undoped crystal's own among them.", "The values without an axis are for grains of all orientations side by side. In so low a symmetry the axes are the conductivity's principal ones, which are found anew at each doping and temperature.", "While one sign of carrier conducts, the coefficient depends on how the relaxation time changes with energy, and not on its length. The second set of values has scattering in proportion to the density of states, which in doped crystals missed measurements by more, nearly always falling short, and sometimes had the wrong sign.", "The highest power factor is sought among the dopings of 10¹⁷ to 10²¹ per cm³ that give the coefficient the carriers' own sign, and leave the Fermi level within 0.5 eV of the gap.", "Doping only moves the Fermi level in the static crystal's bands, which is crude at 10²¹ per cm³. Phonon drag and polarons are left out, and whether the crystal can be so doped or so heated isn't calculated.", "The remaining notes are on the crystal's structure and ground state.", "Without spin–orbit coupling, the gap in r²SCAN+rVV10 of a compound of Pb, Bi or Po can be far wider than the real one, as it is in PbTe and Bi₂Te₃.", "With spin–orbit coupling a gap in r²SCAN+rVV10 is usually too narrow, so it needn't be nearer the real one than the gap without."], "caution": "Some of these results are doubtful; see the notes after them.", "values": {"net_doping_per_cm3": [1e+18, 1e+19, 1e+20, 1e+21], "seebeck_coefficient_microvolt_per_K": {"300 K": [402, 226, null, 33], "600 K": [540, 346, 176, 59], "900 K": [432, 412, 229, 80]}, "seebeck_coefficient_with_scattering_by_density_of_states_microvolt_per_K": {"300 K": [306, null, null, 12], "600 K": [427, 237, null, 22], "900 K": [448, 308, 138, 35]}, "seebeck_coefficient_by_axis_microvolt_per_K": {"best conducting": {"300 K": [401, null, 99, 29], "600 K": [536, 342, 172, 54], "900 K": [495, 407, 223, 86]}, "second": {"300 K": [null, null, null, 36], "600 K": [null, null, null, 65], "900 K": [null, null, null, 75]}, "third": {"300 K": [null, null, null, 31], "600 K": [null, null, null, 53], "900 K": [null, null, null, 72]}}, "conductivity_over_relaxation_time_1e18_per_ohm_m_s": {"300 K": [null, null, null, 61], "600 K": [null, null, null, 58], "900 K": [null, null, 7.2, 54]}, "conductivity_over_relaxation_time_by_axis_1e18_per_ohm_m_s": {"best conducting": {"300 K": [0.15, null, 13, 84], "600 K": [0.13, 1.3, 12, 80], "900 K": [0.16, 1.1, 11, 75]}, "second": {"300 K": [null, null, null, 83], "600 K": [null, null, null, 80], "900 K": [null, null, null, 75]}, "third": {"300 K": [null, null, null, 15], "600 K": [null, null, null, 14], "900 K": [null, null, null, 13]}}, "undoped_seebeck_coefficient_microvolt_per_K": {"600 K": null, "900 K": null}, "undoped_seebeck_coefficient_with_scattering_by_density_of_states_microvolt_per_K": {"600 K": 603, "900 K": 418}, "undoped_seebeck_coefficient_by_axis_microvolt_per_K": {"best conducting": {"600 K": null, "900 K": null}, "second": {"600 K": 517, "900 K": 344}, "third": {"600 K": null, "900 K": null}}, "undoped_conductivity_over_relaxation_time_1e18_per_ohm_m_s": {"600 K": null, "900 K": 0.075}, "undoped_conductivity_over_relaxation_time_by_axis_1e18_per_ohm_m_s": {"best conducting": {"600 K": null, "900 K": 0.12}, "second": {"600 K": 0.0028, "900 K": 0.094}, "third": {"600 K": null, "900 K": null}}, "undoped_carriers_of_each_sign_per_cm3": {"600 K": 1.8e+16, "900 K": 6.5e+17}, "fermi_level_below_the_valence_band_top_eV": {"300 K": [-0.05, 0.02, 0.13, 0.38], "600 K": [-0.17, -0.04, 0.1, 0.37], "900 K": [-0.3, -0.14, 0.06, 0.36]}, "conductivity_mass_in_electron_masses": {"300 K": [null, null, null, 0.47], "600 K": [null, null, null, 0.49], "900 K": [null, null, 0.39, 0.52]}, "seebeck_mass_in_electron_masses": {"300 K": [0.49, 0.55, null, 1.1], "600 K": [0.72, 0.74, 0.84, 1.0], "900 K": [0.83, 0.84, 0.89, 0.93]}, "highest_power_factor_over_relaxation_time_1e10_W_per_m_K2_s": {"300 K": null, "600 K": null, "900 K": null}, "doping_at_that_power_factor_per_cm3": {"300 K": null, "600 K": null, "900 K": null}, "seebeck_coefficient_at_that_power_factor_microvolt_per_K": {"300 K": null, "600 K": null, "900 K": null}, "with_a_coefficient_of_at_least_100_microvolt_per_K": {"highest_power_factor_over_relaxation_time_1e10_W_per_m_K2_s": {"300 K": null}, "doping_at_that_power_factor_per_cm3": {"300 K": null}, "seebeck_coefficient_at_that_power_factor_microvolt_per_K": {"300 K": null}}, "gap_of_these_bands_eV": 0.84}, "structure": {"cell": {"a": 14.221, "b": 4.276, "c": 9.644, "beta": 121.12}, "sites": [["Sr", "4i", 0.1212, 0, 0.4098], ["Bi", "4i", 0.3101, 0, 0.8599], ["O", "4i", 0.3119, 0, 0.6419], ["Te", "2a", 0, 0, 0], ["Te", "4i", 0.3726, 0, 0.2793]], "relaxed_in": "r²SCAN+rVV10", "starting_structure": "a calculated one, made by putting other elements into a structure from the Materials Project or the Crystallography Open Database and relaxing it with the learned potential PET-OMat"}, "ground_state": {"method": "r²SCAN+rVV10", "program": "dft", "energy_above_hull_meV_per_atom": 0, "magnetic_order": "none"}, "notes_on_the_results": {"notes": ["The bands are r²SCAN's, corrected by a fit to HSE06's own levels at 41 k-points. Near the edges the fit misses a point that is left out of it by about 3 meV, on average.", "The bands have a gap of 0.84 eV, against a gap of 0.71 eV in r²SCAN with spin–orbit coupling. HSE06 was made self-consistent on a thin k-mesh, which can widen a narrow gap by about 0.05 eV.", "Within 0.3 eV of their top, the valence bands have maxima at the zone-boundary point k = (1, 0, 0) (one valley) and at a point near k = (0.01, 0.22, 0.49) (2 valleys, 0.07 eV lower). Here k is in the reciprocal axes of the conventional cell. Valleys with a barrier of under 15 meV between them count as one. Where two bands cross, the interpolation can make the crossing look like a valley.", "The sums count the calculated bands' states within 1.2 eV of the band edges, with BoltzTraP2's limit on the Fermi function's argument (fd._FD_XMAX) set to 60. For the second set, our script finds the mean squared velocity at each energy in bins of 0.005 meV, on up to eight randomly shifted k-meshes.", "BoltzTraP2 interpolated the bands from 5,829 k-points that symmetry leaves distinct, and misses further points near the edges by about 1 meV. The crystal's lattice planes lie up to 8.3 Å apart, so each k-point near a band edge was put on a line of 16 across the zone, at right angles to those planes. As a check, the sums were repeated with lines of half as many, and with a Fourier series that is smoother from one line to the next, each time with other random shifts. That changes the given tables of Seebeck coefficients and conductivities by 5% or less, with a coefficient's size taken as at least 86 μV/K and at most 500. Any that it changes by over 5%, or doesn't give, is null, as is an axis's coefficient wherever its conductivity is. So is any mass or power factor that rests on one, or itself changes by over 10%, or whose best doping isn't settled.", "The undoped crystal's own electrons and holes change the coefficient by 10 μV/K or more up to 10¹⁸ per cm³ at 900 K, and the second set's often at heavier doping and lower temperature too. Those values hang on the gap, and on giving electrons and holes the same relaxation time.", "The undoped values hang on the gap, and the coefficient above all on the assumption that electrons and holes have the same relaxation time. At 600 K they hold only for a perfect crystal, since a real one's defects can outnumber so few carriers. At 300 K so few carriers cross the gap that they aren't given."]}, "run_times": {"this_property": ["r²SCAN single point, 2 runs (9 atoms): 11 s (48 k-points) and 17 s (189 k-points) on 4 vCPUs (AMD EPYC).", "r²SCAN single point with band energies, 3 runs (9 atoms, 48 k-points): from 16 s (bands at 30 k-points) to 20 s (bands at 57 k-points) on 4 vCPUs (AMD EPYC), summing to 56 s.", "r²SCAN+SOC single point with band energies, 10 runs (9 atoms, 48 k-points): from 8 s (bands at 5 k-points) to 66 s (bands at 131 k-points) on 16 vCPUs (Intel Xeon), summing to 5.3 min.", "Gaussian-process model of a hybrid's correction to the bands, 3 runs: 1 s each on 4 vCPUs (AMD EPYC), summing to 3 s.", "HSE06+SOC single point with band energies, 2 runs (9 atoms, 24 k-points, light settings): 2.1 min (bands at 18 k-points) and 2.8 min (bands at 12 k-points) on 16 vCPUs (Intel Xeon).", "r²SCAN+SOC single point with band energies, 39 runs (9 atoms, 48 k-points): from 30 s to 3.3 min (both of those: bands at 134 k-points) on 16 vCPUs (Intel Xeon), summing to 53 min.", "BoltzTraP2, band interpolation and Boltzmann transport, 3 runs (9 atoms, 5 bands): from 3.0 min (2,921 irreducible k-points) to 13 min (5,829 irreducible k-points) on 16 vCPUs, summing to 20 min.", "BoltzTraP2, band interpolation and search for valleys (9 atoms, 5 bands, 611 irreducible k-points): 33 s on 4 vCPUs (Intel Xeon).", "Together these used 22 vCPU-hours."]}}